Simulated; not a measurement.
{"formula": "Pb7SnTe8", "space_group": "Fm-3m", "property": "Bader charges", "method": {"name": "r²SCAN+rVV10, with Bader's analysis of the density", "program": "our DFT code", "known_error": "In our tests on over 100 crystals, our DFT code's and VASP's mean charges of an element differed by 0.01 e in the median, and by about 0.3 e at most, in perchlorates, where our DFT code's match a calculation with all the electrons."}, "notes": ["A Bader charge is not an oxidation state: in a salt it's usually smaller, and in an alloy it also counts how the atoms share the space.", "Our own script averages the atoms' charges, and gives any maximum of the density on a bond between two like atoms of a non-metal or metalloid to those atoms.", "The values leave out spin–orbit coupling.", "The remaining notes are on the crystal's structure and ground state.", "Without spin–orbit coupling, the gap in r²SCAN+rVV10 of a compound of Pb, Bi or Po can be far wider than the real one, as it is in PbTe and Bi₂Te₃.", "With spin–orbit coupling a gap in r²SCAN+rVV10 is usually too narrow, so it needn't be nearer the real one than the gap without."], "values": {"mean_charges_e": {"Pb": 0.76, "Sn": 0.74, "Te": -0.76}, "mean_basin_volumes_Å3": {"Pb": 27.6, "Sn": 26.4, "Te": 40.3}}, "structure": {"cell": {"a": 12.943}, "sites": [["Pb", "4a", 0, 0, 0], ["Pb", "24d", 0, 0.25, 0.25], ["Sn", "4b", 0.5, 0.5, 0.5], ["Te", "8c", 0.25, 0.25, 0.25], ["Te", "24e", 0.2527, 0, 0]], "relaxed_in": "r²SCAN+rVV10", "starting_structure": "an ordered model of a disordered alloy, made by putting other elements into a structure from the Materials Project or the Crystallography Open Database and relaxing it with the learned potential PET-OMat"}, "ground_state": {"method": "r²SCAN+rVV10", "program": "our DFT code", "energy_above_hull_meV_per_atom": 2, "magnetic_order": "none"}, "run_times": {"this_property": ["Our DFT code, r²SCAN+rVV10 single point with Bader charges (16 atoms, 4×4×4 k-mesh): 47 s on 4 vCPUs (Intel Xeon)."]}}